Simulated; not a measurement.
{"formula": "ScGa2", "space_group": "Cmmm", "property": "surface energy and work function", "of": {"face": "(0 1 0)", "termination": "Ga, with Sc at 0.31 Å beneath it as cut"}, "method": {"name": "r²SCAN on a slab", "program": "dft", "known_error": "In our r²SCAN tests, work functions were 0.2 eV too low on average and up to 0.7 (37 faces of 16 crystals), and five elements' mean surface energies within 21% of measurement; compounds' are untested."}, "notes": ["The surface stress is rough: in our test on one face of a metal, it went from 0.8 to 1.9 N/m with the mesh and the thickness.", "The cut breaks 23.8 Sc–Ga (2.97 Å), 11.9 Ga–Ga (2.74 Å) and 11.9 Sc–Sc (3.19 Å) bonds per nm², for the two new faces together.", "The slab is bare and stoichiometric. A learned potential (PET-OMat) chose its cut and starting positions, from which r²SCAN relaxed it. A reconstruction may have been missed, and no other thickness was tried.", "The remaining notes are on the crystal's structure and ground state.", "A real form can lie above another if it is made at high pressure or temperature. DFT can also misrank two forms, as r²SCAN puts rutile above anatase, and hcp Co above bcc."], "structure": {"cell": {"a": 4.078, "b": 12.599, "c": 4.123}, "sites": [["Sc", "4i", 0, 0.3473, 0], ["Ga", "2a", 0, 0, 0], ["Ga", "2c", 0.5, 0, 0.5], ["Ga", "4j", 0, 0.1772, 0.5]], "relaxed_in": "r²SCAN", "starting_structure": "a calculated one from the Materials Project", "slab": {"atoms": 18, "thickness_A": 18.9, "surface_cell": {"a": 4.12, "b": 4.08, "gamma": 90.0}}}, "values": {"surface_energy_J_per_m2": 1.0, "work_function_eV": 3.73, "tensile_surface_stress_averaged_over_directions_N_per_m": 2.5, "outer_atoms_move_out_from_slab_middle_A": {"Ga": -0.16}}, "ground_state": {"method": "r²SCAN", "program": "dft", "energy_above_hull_meV_per_atom": 50, "magnetic_order": "none"}, "notes_on_the_results": {"notes": ["The remaining notes are on the crystal's structure and ground state.", "The crystal lies 50 meV per atom above another structure of this formula, a measured one (COD 1523235) in space group Imma."]}, "run_times": {"this_property": ["The learned potential PET-OMat, first guess at the structure, which DFT may not use (6 atoms): 7 s on 4 vCPUs (Intel Xeon).", "The learned potential PET-OMat, screening and relaxations of candidate slabs, 3 runs (at most 112 atoms): from 51 s (1 face) to 2.8 min (13 faces) on 16 vCPUs, summing to 4.5 min.", "r²SCAN relaxation in a fixed cell, 5 runs (cell with vacuum): from 15 s (18 atoms, 81 k-points, 4 steps) to 1.9 min (48 atoms, 27 k-points, 6 steps) on 16 vCPUs, summing to 5.0 min.", "r²SCAN single point, 10 runs: from 7 s (6 atoms, 2,142 k-points) to 78 s (24 atoms, 126 k-points, cell with vacuum) on 16 vCPUs, summing to 5.7 min.", "Together these used 4.1 vCPU-hours.", "These runs were for 5 cuts of its faces together."]}}